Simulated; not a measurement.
{"step": "SiH3CH3* → SiH2CH3* + H*", "covered_by": "iPr-amd*, 2 in the cell, or 1.3 a nm²", "abbreviations": {"iPr-amd": "N,N'-diisopropylacetamidinate, C8H17N2"}, "face": "NiSi(111)", "about": "Part of a network of reactions for the thermal atomic layer deposition of NiSi on itself. The slab was cut from the crystal at rev-vdW-DF2's lattice (a = 5.156, b = 3.364, c = 5.600 Å), and is 8.2 Å thick, with its lowest 57% of atoms held and Ni and Si outermost. In rev-vdW-DF2 it had the lowest surface energy, by only 1 to 3%, of 39 endings of 9 low-index faces that aren't polar, each in its smallest cell, at chemical potentials midway between those of the film's equilibria with its two neighbouring solids. In rev-vdW-DF2's tests of this slab with Cl, CO and an adatom, a finer k-mesh than the energies' moved an energy of adsorption by up to 0.01 eV (0.8%), a wider cell (where the site was the same) by 0.009 eV (0.7%), and more held layers by 0.03 eV (2.3%), where the percentages are of those energies' mean size.", "method": "Plane-wave PAW DFT in our DFT code. rev-vdW-DF2 made the structures and vibrations, from starts that learned potentials proposed, and r²SCAN+rVV10, optB88-vdW and RPBE are single points on those structures. optB88-vdW is close kin to rev-vdW-DF2, so their agreement shows little. RPBE has no dispersion, so it binds large fragments too weakly, to the slab and to each other. A star marks what is adsorbed. Energies are electronic, with no zero-point energy unless they say so. PET-MAD ran with D3 dispersion. The slab is Ni56Si64, with its lowest 68 atoms held, in a cell of 1.54 nm² by 25 Å, with a dipole correction. Its k-mesh is 2×2 shifted for structures and 3×3 shifted for energies, which are extrapolated from a Gaussian smearing of 0.2 eV. Each energy had a search for lower electronic states. rev-vdW-DF2's also tested for a magnet, and the other methods have spin only where it found one. In a bond or a structure the slab's atoms are marked (s) and the layer's (l), and z is from the slab's highest atom under the layer alone. Atoms count as bonded within 1.22 times the sum of their covalent radii plus 0.1 Å, and hollows of different stacking aren't told apart. Wavenumbers are with the slab held still, so by the reduced mass the stretch of a bond to one of its atoms is too low, by up to about half where that atom is much the lighter. The layer is held still too, so the stretch of a heavy atom's bond to one of its light atoms can be several times too low. The layer's copies are spectators, and whatever the equation names is added to them. Every structure has that same count, which stay whole on the slab but are arranged anew, and its energy is taken against the layer alone, as its own search arranged it, which needn't be the lowest way. What is added can squeeze the spectators into the rest of a small cell, which can cost more than on a wide face at this coverage. Only a metal atom that is added, bare or in a complex, may bond to spectators, and not if one of its ligands is their like. Any other bond to one counts as another species, and so as another step. Whether such a layer would form, or last at a process's temperature, isn't tested here. Each reactant and product is at its lowest found, in a cell of its own with the whole layer. But SiH3CH3* was sought by landing the free molecule, so a lower form may lie behind a barrier. A path may pass through such a form, and the values still count from the given one.", "the_layer_alone_in_rev-vdW-DF2": {"copies_by_their_bonds": {"N to 1 Ni; N to 1 Si": 2}}, "search": "The learned potential PET-MAD began 18 scans and 40 guesses with the bonds half made, tried tops in 112 further arrangements of the spectators, and refined the lowest. DFT tried 2 of its lowest paths, and a lower one may exist. Moves between sites, of the spectators too, are taken to be faster than the step.", "known_errors": ["Against 15 barriers of small molecules on Ru, Rh, Ir and NiAl, derived from measurements (three are those of functionals that match molecular beams, one of them RPBE), the mean absolute error was 0.41 eV (46% of the mean size) in rev-vdW-DF2, 0.50 (55%) in r²SCAN+rVV10, 0.35 (39%) in optB88-vdW and 0.16 (18%) in RPBE. On average rev-vdW-DF2 put the 7 from the gas 0.56 eV (77%) too low, the 5 splittings on the surface 0.29 eV (31%) too low and the 3 recombinations 0.28 eV (22%) too high. In rev-vdW-DF2, 29 differences between them of over 0.2 eV (0.87 on average) were 58% off, and 86% had the right sign. So rev-vdW-DF2 missed our pass mark (0.2 eV and 25%, with differences under 50% off and 85% right in sign). RPBE met it. Trends between faces are barely tested. No measured case had a halogen, a precursor or a large ligand, or was on Mo or a silicide.", "That check is of clean faces. Among spectators only two values were checked, water's binding among O on Ru and CO's barrier to burning among O on Rh (with 0.44 of a layer, against the measured 0.5), and the mean absolute error was 0.18 eV (20% of the mean size) in rev-vdW-DF2, 0.33 (37%) in r²SCAN+rVV10, 0.18 (21%) in optB88-vdW and 0.27 (30%) in RPBE. These are too few for a pass.", "A lower arrangement may exist. A fragment that is no step's reactant has seldom had such a start.", "Of 161 random states and tops on covered faces, a search twice as long from another seed found one lower by over 0.1 eV for 29 (18%), by 1.12 eV at most, and only a higher one for 25. It found one for 1 of the 2 that had none.", "In 14 random cases with no spin in the narrower cells, VASP's r²SCAN+rVV10 gave the saddles' heights over their two ends within 0.008 eV of this program's on average (1.0% of their mean size), and 0.04 eV at worst."], "outcome": "On the lowest proposed path DFT couldn't converge this step's saddle, so the barrier is only an estimate, which may be too high or too low. The top is no stationary point: DFT relaxed it with its reacting coordinates held where PET-MAD's path was highest, and with springs on any other bond within the adsorbate that was about to part. ", "top_above_the_reactants_eV": {"clean": {"rev-vdW-DF2": 0.18, "r²SCAN+rVV10": 0.12, "optB88-vdW": 0.28, "RPBE": 0.33}}, "top_above_the_free_molecule_eV": {"clean": {"rev-vdW-DF2": -0.2, "r²SCAN+rVV10": -0.3, "optB88-vdW": -0.13, "RPBE": 0.48}}, "top_above_the_products_eV": {"clean": {"rev-vdW-DF2": 1.38, "r²SCAN+rVV10": 1.51, "optB88-vdW": 1.48, "RPBE": 1.48}}, "reaction_energy_eV": {"covered": {"rev-vdW-DF2": -0.94, "r²SCAN+rVV10": -1.22, "optB88-vdW": -0.89, "RPBE": -0.67, "range": "0.55 eV, 59% of their mean size (0.33 eV without RPBE)", "signs": "agree"}, "clean": {"rev-vdW-DF2": -1.2, "r²SCAN+rVV10": -1.39, "optB88-vdW": -1.19, "RPBE": -1.16}}, "in_rev-vdW-DF2": {"apart": {"SiH3CH3*": "it lies clear of the slab", "SiH2CH3*": "Si to 1 Si", "H*": "H to 1 Si"}, "at_the_top": {"bonds_to_the_slab_Å": {"Si5–Ni(s)": [2.33], "H7–Ni(s)": [1.52]}, "own_bonds_Å": {"C1–H2": 1.1, "C1–H3": 1.1, "C1–H4": 1.1, "C1–Si5": 1.89, "Si5–H6": 1.51, "Si5–H8": 1.51}, "bader_charge_e": -0.06, "bader_charges_e": {"C1": -0.7, "H2": 0.0, "H3": -0.0, "H4": 0.01, "Si5": 2.16, "H6": -0.66, "H7": -0.21, "H8": -0.67}, "work_function_eV": {"the_layer_alone": 3.34, "with_it": 3.37}, "wavenumbers_cm-1": "425i 68 99 128 163 196 269 441 482 652 662 690 850 854 919 1220 1392 1396 1777 2027 2048 2913 2978 3027", "to_the_nearest_spectators_Å": ["H3–H(l) 2.12", "H3–H(l) 2.49"]}}, "notes": ["Some of the clean face's values are from a cell of another width.", "In RPBE the reactant lies above the free molecule at this structure, so barriers and rates from that state mean little there."], "doubts": ["Some of these results are doubtful; see the notes after them."], "notes_on_the_results": {"doubts": ["In rev-vdW-DF2 1 of 5 starts of SiH3CH3* didn't stay as they were. The lowest of those became SiH2CH3* + H*, 0.62 eV above the given state, which may be short-lived."]}, "run_times": ["a search for a fragment's layers with the learned potential PET-MAD (228 atoms): 4,192 s on 16 vCPUs (AMD EPYC).", "anneals by molecular dynamics, and relaxations with a learned potential, and not DFT (174 atoms): 88 s on one shared H100.", "relaxations with a learned potential, and not DFT (174 atoms): 2 s on one shared H100.", "rev-vdW-DF2 relaxation of a slab in our DFT code, 4 runs (174 atoms): 318 to 653 s each on 16 vCPUs (AMD EPYC).", "rev-vdW-DF2 single point on a slab in our DFT code, with a search for lower electronic states, 4 runs (174 to 182 atoms): 63 to 1,971 s each on 16 vCPUs (AMD EPYC, Intel Xeon).", "a search for a fragment's poses with the learned potential PET-MAD (128 atoms): 429 s on 16 vCPUs (Intel Xeon).", "a search for a step's saddles with the learned potential PET-MAD, 2 runs (128 to 182 atoms): 2,665 to 3,582 s each on 16 vCPUs (AMD EPYC).", "a search for a fragment's poses among spectators with the learned potential PET-MAD (182 atoms): 2,959 s on 16 vCPUs (Intel Xeon).", "rev-vdW-DF2 search for a saddle and its ends in our DFT code, with the learned potential PET-MAD choosing the steps (182 atoms): 6,032 s on 16 vCPUs (Intel Xeon).", "r²SCAN+rVV10 single point on a slab in our DFT code, with a search for lower electronic states, 2 runs (174 to 182 atoms): 299 to 309 s each on 16 vCPUs (AMD EPYC).", "optB88-vdW single point on a slab in our DFT code, with a search for lower electronic states, 2 runs (174 to 182 atoms): 167 to 195 s each on 16 vCPUs (AMD EPYC, Intel Xeon).", "RPBE single point on a slab in our DFT code, with a search for lower electronic states, 2 runs (174 to 182 atoms): 64 to 218 s each on 16 vCPUs (AMD EPYC, Intel Xeon).", "rev-vdW-DF2 force constants of an adsorbate by finite differences in our DFT code, 2 runs (182 atoms): 615 to 1,403 s each on 16 vCPUs (AMD EPYC, Intel Xeon)."]}